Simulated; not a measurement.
{"formula": "C16H12O3", "space_group": "P2_1", "property": "effective masses", "method": {"name": "r²SCAN+rVV10 without spin–orbit coupling or phonons, as the bare bands' conductivity masses, averaged over each edge's carriers at 300 K", "program": "The DFT code and BoltzTraP2 26.3.1"}, "notes": ["A carrier's mass is the harmonic mean over directions.", "The distance to the next band is the least at one k-point, among the states within 0.1 eV of the edge.", "A density-of-states mass gives the effective density of states at 300 K, and can lie under the conductivity mass where a band isn't parabolic.", "Values are capped at 50 mₑ. A heavier mass is only rough, and the interpolation's noise can make it far too light.", "Coordinates of k are in the reciprocal axes of the conventional cell."], "caution": "Some of these results are doubtful; see the notes after them.", "values": {"electron_mass_mₑ": 2.8, "electron_masses_by_direction_mₑ": {"along b": 0.94, "at 10° from a": 46, "at 10° from the normal to the ab plane": "over 50"}, "electron_density_of_states_mass_mₑ": 4.8, "effective_density_of_conduction_states_at_300_K_per_cm3": 2.7e+20, "conduction_bottom_at": "zone-boundary point k = (0.5, 0, 0)", "distance_to_the_next_conduction_band_eV": 0.03, "hole_mass_mₑ": 7.6, "hole_masses_by_direction_mₑ": {"along a": 4.9, "along b": 6.0, "normal to the ab plane": 44}, "hole_density_of_states_mass_mₑ": 4.9, "effective_density_of_valence_states_at_300_K_per_cm3": 2.7e+20, "valence_top_at": "zone-boundary point k = (0.5, 0, 0)", "distance_to_the_next_valence_band_eV": 0.03}, "structure": {"cell": {"a": 8.735, "b": 4.803, "c": 13.633, "beta": 96.07}, "sites": [["C", "2a", 0.0387, 0, 0.3182], ["C", "2a", 0.054, 0.0687, 0.868], ["C", "2a", 0.0531, 0.2032, 0.2372], ["C", "2a", 0.0724, 0.8797, 0.7924], ["C", "2a", 0.079, 0.5874, 0.0862], ["C", "2a", 0.162, 0.6391, 0.4306], ["C", "2a", 0.1725, 0.8246, 0.3526], ["C", "2a", 0.1918, 0.217, 0.1914], ["C", "2a", 0.2036, 0.4124, 0.1145], ["C", "2a", 0.2229, 0.8855, 0.7489], ["C", "2a", 0.2855, 0.4687, 0.462], ["C", "2a", 0.3081, 0.84, 0.3072], ["C", "2a", 0.323, 0.0317, 0.2236], ["C", "2a", 0.3424, 0.63, 0.9948], ["C", "2a", 0.4205, 0.4823, 0.4157], ["C", "2a", 0.432, 0.6681, 0.3392], ["H", "2a", 0.0565, 0.6298, 0.4657], ["H", "2a", 0.0853, 0.7387, 0.0282], ["H", "2a", 0.1492, 0.2067, 0.8917], ["H", "2a", 0.2064, 0.9369, 0.6704], ["H", "2a", 0.2541, 0.5928, 0.9333], ["H", "2a", 0.2829, 0.6861, 0.7546], ["H", "2a", 0.2969, 0.0427, 0.7875], ["H", "2a", 0.2764, 0.327, 0.523], ["H", "2a", 0.3294, 0.8398, 0.0238], ["H", "2a", 0.4551, 0.607, 0.9691], ["H", "2a", 0.4644, 0.1832, 0.6974], ["H", "2a", 0.483, 0.8483, 0.5599], ["O", "2a", 0.0812, 0.4755, 0.6432], ["O", "2a", 0.3339, 0.4261, 0.0707], ["O", "2a", 0.4423, 0.0288, 0.1835]], "relaxed_in": "r²SCAN+rVV10", "starting_structure": "a measured one from the Crystallography Open Database"}, "ground_state": {"method": "r²SCAN+rVV10", "program": "dft", "energy_above_hull_meV_per_atom": 216, "magnetic_order": "none"}, "notes_on_the_results": {"notes": ["Electrons, whose edge lies at the zone-boundary point k = (0.5, 0, 0): 0.94 mₑ along b, 45.9 at 10° from a and 240 at 10° from the normal to the ab plane, with a harmonic mean of 2.76. Their density-of-states mass, with all bands and valleys, is 4.82 mₑ. At the edge's own wavevector, the next band lies 0.06 eV higher. Among the states within 0.1 eV of the edge, that vertical distance falls to about 0.03 eV.", "The remaining notes are on the crystal's structure and ground state.", "In our tests on crystals of molecules, so narrow a gap in r²SCAN+rVV10 was typically 25 to 40% narrower than HSE06's, which may itself be too narrow."], "on_the_method": {"known_error": "We have no test on crystals of molecules or on bands as narrow as its holes', whose masses depend strongly on the functional, and whose real carriers often hop as small polarons."}}, "run_times": {"this_property": ["r²SCAN+rVV10 single point with band energies, 5 runs (62 atoms, 18 k-points): from 30 s (bands at 33 k-points) to 3.8 min (bands at 320 k-points) on 16 vCPUs (Intel Xeon), summing to 10 min.", "BoltzTraP2, band interpolation and Boltzmann transport (62 atoms, 6 bands, 246 irreducible k-points): 4 s on 4 vCPUs (AMD EPYC).", "Together these used 2.7 vCPU-hours."]}}